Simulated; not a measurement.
{"formula": "Ba3Pd2ScO9", "space_group": "P-3m1", "property": "magnetic ground state among collinear orders", "method": {"name": "r²SCAN", "program": "dft", "known_error": "On oxides and halides that come out as metals without a U in our tests, it told rightly whether a magnet has a net moment or is an antiferromagnet in 25 of 44, and gave moments to 32 of 38 that have no magnetic order. Its competing phases and elements may have used any of our builds. Put on one zero, their energies agreed within 0.13 meV per atom in nine of ten, but about one magnetic run in fifty ended in another state."}, "notes": ["The moments are spins alone, and a site's is that within a sphere whose radius is about 0.4 of its atom's shortest bond.", "A label such as O1 counts that element's sites, in the structure's order.", "Without a U, r²SCAN can turn an insulating oxide or halide with moments into a metal.", "r²SCAN can give a metal moments that are too large, or that the real one lacks, and can choose the wrong order."], "caution": "Some of these results are doubtful; see the notes after them.", "values": {"magnetic_order": "ferromagnetic", "kind_of_order_is_decided_in_this_method": false, "net_moment_μB_per_formula_unit": 1.0, "magnetisation_T": 0.058, "site_moments_μB": {"Pd": 0.15, "O1": 0.11, "O2": 0.05}, "spin_polarisation_at_fermi_level_percent": -90, "whole_band_gap_of_the_insulating_spin_eV": 0.69, "list_of_orders": [{"order": "parallel spins", "energy_meV_per_magnetic_atom": 0}, {"order": "no moments", "energy_meV_per_magnetic_atom": 12.5}]}, "structure": {"cell": {"a": 5.735, "c": 7.048}, "sites": [["Ba", "1a", 0, 0, 0], ["Ba", "2d", "1/3", "2/3", 0.3257], ["Pd", "2d", "1/3", "2/3", 0.8309], ["Sc", "1b", 0, 0, 0.5], ["O", "3e", 0.5, 0, 0], ["O", "6i", 0.1711, 0.8289, 0.6714]], "relaxed_in": "r²SCAN", "starting_structure": "a calculated one from the Alexandria database"}, "ground_state": {"method": "r²SCAN", "program": "dft", "energy_above_hull_meV_per_atom": 59}, "notes_on_the_results": {"notes": ["A rougher run with slight opposed spins ended close enough in energy to parallel spins that those may not be the lowest, so the kind of order isn't decided.", "By their coarse meshes of k-points, the list's energies can be several meV off.", "The polarisation is averaged over about 0.1 eV, and is negative since it favours the minority spin.", "The pairs that O bridges at over 140° are Pd–O–Pd at 4.08 Å (180°).", "This is the lowest state found from seven collinear starts. The list's distances and energies, per Pd, are from rougher runs with fewer k-points, on the structure relaxed from parallel spins. With the full k-points, and relaxed only where that promised a gain, the best other state lies 15.6 meV per Pd higher. One rougher run, whose opposed spins are slight within the atomic spheres, ended 5.9 meV per Pd above parallel spins, and isn't counted among the other states. So parallel spins may lead by less or not at all.", "The ground state's Fermi level lies about 0.1 eV below a gap of about 0.4 eV, with 1 hole between them for every 15 atoms. It is a half-metal, with its gap in the majority spin. The polarisation's average reaches an edge of that gap, so the polarisation isn't a half-metal's 100% in the other spin, and the crystal may only be near one."]}}